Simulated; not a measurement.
{"formula": "CaAgSbTe3", "space_group": "P2_1/m", "property": "point defect", "of": {"defect": "Co on Sb's site"}, "method": {"name": "HSE06 supercell at one k-point, with the atoms held where r²SCAN+rVV10 left them after a search in PBEsol, and corrected for its size", "program": "VASP 6.6.1, with our DFT code for the band gap and the permittivities, and pydefect 0.10.1 for the correction", "known_error": "Twelve levels of V to Ni in five semiconductors, none an oxide or halide, lay 0.2 eV too near the valence band on average and up to 0.75."}, "notes": ["Charges from +2 to −4 were calculated, in a supercell of 48 atoms whose images lie 11.6 Å apart. There, at one mean-value k-point, away from Γ, VASP relaxed 41 defect structures with PBEsol, and then, with r²SCAN+rVV10, the best at each charge that the defect held. A relaxation stops, often at its first step in the second functional, once it is predicted to gain under 4 meV more in the first or 8 meV in the second, and that gain is counted. One that runs out of steps may have up to 50 meV left. The size correction (after Kumagai and Oba) uses a static permittivity of 28 to 100 by axis.", "Where Co has a partly filled d or f shell, its levels are less sure, since its structures and spins come from semilocal functionals, and a hybrid too can misplace such a shell.", "An electron that might trap itself beside it wasn't sought. Only the nearest neighbours are listed, so longer bonds may be left out.", "The remaining notes are on the crystal's structure and ground state.", "r²SCAN+rVV10 puts Cu's and Ag's filled d levels too high, so such a compound's gap is typically 0.6 to 1.1 eV too narrow, and can close.", "With spin–orbit coupling a gap in r²SCAN+rVV10 is usually too narrow, so it needn't be nearer the real one than the gap without."], "caution": "Some of these results are doubtful; see the notes after them.", "values": {"host_band_gap_eV": 1.22, "stable_charges": [0, -1, -2], "further_charges_may_be_stable": true, "transition_levels": [{"charges": "0/-1", "above_valence_band_eV": null, "below_conduction_band_eV": null}, {"charges": "-1/-2", "above_valence_band_eV": 0.86, "below_conduction_band_eV": 0.36}]}, "structure": {"cell": {"a": 8.771, "b": 4.334, "c": 9.632, "beta": 102}, "sites": [["Ag", "2e", 0.0758, 0.25, 0.0797], ["Ca", "2e", 0.1802, 0.25, 0.7575], ["Sb", "2e", 0.6698, 0.25, 0.6532], ["Te", "2e", 0.0972, 0.25, 0.3831], ["Te", "2e", 0.5792, 0.25, 0.3379], ["Te", "2e", 0.7372, 0.25, 0.9901]], "relaxed_in": "r²SCAN+rVV10", "starting_structure": "a calculated one from the Alexandria database"}, "ground_state": {"method": "r²SCAN+rVV10", "program": "our DFT code", "energy_above_hull_meV_per_atom": 73, "magnetic_order": "none"}, "notes_on_the_results": {"notes": ["VASP then ran HSE06 on five of the defect's structures and on the perfect cell, with the atoms held. Those are the states that were stable in r²SCAN or might become so, with any other spin that lay lowest in PBEsol but that neither of the two could hold, and the hybrid hasn't tested any other charge. The valence-band top is the perfect cell's highest level, moved by r²SCAN's step from its k-point to the true top, and the gap of 1.2 eV is HSE06's by our DFT code. These values leave out spin–orbit coupling, which narrows the ground state's gap by 0.22 eV.", "As the Fermi level rises through the gap, the defect's charge goes from 0 to −1, then −2. (0/−1) isn't settled: at a charge of 0, a further hole may well be held like the one before it, but this method can't show by how much. (−1/−2) lies 0.86 eV above the valence-band top and 0.36 eV below the conduction-band bottom. It isn't known whether the defect can turn positive.", "Counting from the valence-band top, the study from r²SCAN+rVV10's energies, in the same gap, has (0/−1) not settled; (−1/−2) at 0.66 eV.", "At a charge of −1, with three unpaired electrons and 92% of the atoms' spin on one Co, it has 6 Te at 2.78 to 3.03 Å, where Sb had 6 Te at 2.97 to 3.18 Å. At a charge of −2, with two unpaired electrons and 97% of the atoms' spin on one Co, it has 4 Te at 2.66 to 2.80 Å and 2 Ag at 3.09 to 3.18 Å, where Sb had 6 Te at 2.97 to 3.18 Å (of which 2 Te are now 3.82 to 3.84 Å away), and lies 0.9 Å off the site, and one Te atom has moved 0.7 Å towards the defect's site.", "These further numbers aren't settled. By HSE06's own states, at +2, +1, 0, −1 and −2, (0/−1) lies 0.84 eV inside the valence band."]}, "run_times": {"this_property": ["Our DFT code, r²SCAN single point, 2 runs (12 atoms): 12 s (30 k-points) and 23 s (120 k-points) on 4 vCPUs (AMD EPYC).", "Our DFT code, r²SCAN single point with band energies (12 atoms, 72 k-points, bands at 92 k-points): 21 s on 16 vCPUs (AMD EPYC).", "Our DFT code, r²SCAN single point with band energies, 3 runs (12 atoms): from 26 s (72 k-points, bands at 21 k-points) to 33 s (70 k-points, bands at 4 k-points) on 4 vCPUs, summing to 88 s.", "Our DFT code, HSE06 single point with band energies (12 atoms, 48 k-points, bands at 4 k-points): 3.1 min on 16 vCPUs (AMD EPYC).", "Our DFT code, HSE06 single point (12 atoms, 48 k-points): 1.9 min on 16 vCPUs (AMD EPYC).", "Our DFT code, r²SCAN DFPT Γ-point phonons, permittivity and Born charges with their ground state (12 atoms, 72 k-points, 216-point k-mesh for the density and further k-points of its own for the field's response): 8.4 min on 16 vCPUs (Intel Xeon).", "pydefect, finite-size charge corrections, 51 runs: 2 to 4 s each on 4 vCPUs, summing to 2.1 min.", "Its runs, timed or not, include those on the perfect crystal, and the semilocal search for the defect's structures."]}}